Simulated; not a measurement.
{"material": "HfO2 with Al on 6.25% of the cation sites and Nb on 6.25% of the cation sites, stress-free", "wanted": "its permittivity, stiffness and piezoelectric constants", "series": ["Fluorite oxides with 2 Al on cation sites and 2 Nb on cation sites, in a cell of 32 formula units, stress-free: the host changes", "HfO2 with n Al on cation sites and n Nb on cation sites, in a cell of 32 formula units, stress-free: the number n changes", "HfO2 with 2 X on cation sites and 2 Nb on cation sites, in a cell of 32 formula units, stress-free: the element X changes", "HfO2 with 2 Al on cation sites and 2 X on cation sites, in a cell of 32 formula units, stress-free: the element X changes"], "method": "Plane-wave PAW DFT in our DFT code, at 0 K, in a neutral periodic cell of 32 formula units, Hf28Al2Nb2O64, with a smooth cutoff centred at 570 eV (510 in HSE06). Structures were searched with the learned potential PET-MAD, and relaxed on the forces of r²SCAN+rVV10. The cations are in one fixed quasi-random arrangement. The search for the tetragonal phase leans against forms in which Hf and Zr lose their eighth bond, so such a form can lie lower. The cell's edges are relaxed and its angles held, but for the monoclinic one. Values in r²SCAN, PBEsol, LDA and HSE06 are each relaxed again in that functional, on its own lattice. Gaps are between the last filled and the first empty level on four k-points that include Γ, after a search for lower electronic states. Optical permittivities and Born charges are by perturbation theory, on k-points that our DFT code refines. The ions' harmonic response, the stiffness and the Berry phases are by finite differences on the k-point (¼, ¼, ¼), and in HSE06 on those four points.", "definitions": "Permittivities are relative and at fixed strain, stiffnesses are at fixed field, and piezoelectric constants are the proper ones. All are those of one domain, with no part from moving walls, hopping defects or a change of phase. Axes 1, 2 and 3 are x, y and z, which lie along or near each cell's a, b and c. In the polar phase a is the long axis, and c points along the polarisation as counted from the fluorite structure. The tetragonal phase has a cell like the fluorite's, and its fourfold axis is that of its largest shift, which is usually a. d33f is along c, with the plane across it clamped. A mean is a third of the trace. The effective polar frequency is that at which one vibration with all the Born charges' strength would give the ions' part of the permittivity. The shifts are means along axis 3, for a field or a strain along it, and linearity is tested only there. Coordinations are Hoppe's effective ones.", "known_errors": ["Mean errors of r²SCAN+rVV10 against measurements at room temperature, with marks that were set beforehand: monoclinic and polar fluorites' static permittivity, 17% on 4 values (mark 25%); bulk yttria-stabilised zirconia's static permittivity, 21% on 4 values (mark 20%) and 44% on 1 change with doping, which misses; doped tetragonal and cubic films' static permittivity, 41% on 6 values (mark 25%), which misses; yttria-stabilised zirconia's optical permittivity, 9% on 1 value (mark 10%).", "For HfO2 and its alloys alone, the sizes were off by these amounts: static permittivity −31 to +145% (8 values).", "For ZrO2 and its alloys alone, the sizes were off by these amounts: static permittivity −11 to +27% (6 values); optical permittivity +9% (1 value).", "Laboratories differ by up to about half on these permittivities. Stiffnesses, piezoelectric constants, strained films and uncompensated vacancies weren't checked against measurements.", "Against denser k-meshes, in one or two doped cells, the semilocal permittivities, stiffnesses and e33 moved by 0.2% at most, and the shears' e by under 2%, but the one k-point splits tetragonal HfO2's two equal principal values by up to 6%.", "In 16 polar cells VASP, along our DFT code's patterns of shifts, differed on average by 2.9% in the ions' part of ε33, 3.7% in e33 and 0.6% in C33.", "In 3 doped hafnias, the standard deviation between two or three quasi-random arrangements was 0 to 2% in the monoclinic phase's mean static permittivity, 1 to 5% in the polar one's, 18 to 39% in the tetragonal one's and 7 to 43% in e33.", "In 5 doped zirconias, the standard deviation between two or three quasi-random arrangements was 0 to 1% in the monoclinic phase's mean static permittivity, 1 to 10% in the polar one's, 2 to 7% in the tetragonal one's and 3 to 32% in e33."], "doubts": ["Some of these results are doubtful; see the notes after them."], "phases": {"polar orthorhombic (Pca2₁)": {"mean_static_permittivity": {"r²SCAN+rVV10": 22.2, "r²SCAN": 23.3, "PBEsol": 23.5, "LDA": 22.1, "HSE06": 22.8}, "static_permittivity_11_22_33": {"r²SCAN+rVV10": [18.9, 24.2, 23.6], "r²SCAN": [19.4, 25.6, 24.9], "PBEsol": [20.1, 26.0, 24.5], "LDA": [19.2, 24.3, 22.7], "HSE06": [18.8, 24.9, 24.6]}, "mean_optical_permittivity": {"r²SCAN+rVV10": 4.77, "r²SCAN": 4.74, "PBEsol": 5.19, "LDA": 5.21, "HSE06": 4.44}, "e33_C_per_m2": {"r²SCAN+rVV10": -1.57, "r²SCAN": -1.57, "PBEsol": -1.5, "LDA": -1.58, "HSE06": -1.66}, "e31_C_per_m2": {"r²SCAN+rVV10": -2.43, "r²SCAN": -2.91, "PBEsol": -2.31, "LDA": -1.86, "HSE06": -3.08}, "e32_C_per_m2": {"r²SCAN+rVV10": -1.72, "r²SCAN": -1.77, "PBEsol": -1.64, "LDA": -1.56, "HSE06": -1.75}, "e15_C_per_m2": {"r²SCAN+rVV10": -0.41, "r²SCAN": -0.53, "PBEsol": -0.4, "LDA": -0.29, "HSE06": -0.59}, "e24_C_per_m2": {"r²SCAN+rVV10": 0.68, "r²SCAN": 0.68, "PBEsol": 0.74, "LDA": 0.76, "HSE06": 0.58}, "d33_pm_per_V": {"r²SCAN+rVV10": -1.9, "r²SCAN": -1.7, "PBEsol": -1.9, "LDA": -2.3, "HSE06": -2.1}, "d31_pm_per_V": {"r²SCAN+rVV10": -5.9, "r²SCAN": -8.7, "PBEsol": -5.7, "LDA": -3.4, "HSE06": -10.2}, "d32_pm_per_V": {"r²SCAN+rVV10": -1.8, "r²SCAN": -1.5, "PBEsol": -1.7, "LDA": -1.8, "HSE06": -1.1}, "d15_pm_per_V": {"r²SCAN+rVV10": -4.9, "r²SCAN": -7.4, "PBEsol": -5.0, "LDA": -3.2, "HSE06": -8.8}, "d24_pm_per_V": {"r²SCAN+rVV10": 7.5, "r²SCAN": 7.6, "PBEsol": 8.8, "LDA": 8.5, "HSE06": 6.3}, "d33f_pm_per_V": {"r²SCAN+rVV10": -3.9, "r²SCAN": -3.94, "PBEsol": -3.91, "LDA": -3.94, "HSE06": -4.2}, "C11_C22_C33_GPa": {"r²SCAN+rVV10": [345, 402, 403], "r²SCAN": [302, 398, 400], "PBEsol": [335, 384, 384], "LDA": [386, 405, 400], "HSE06": [282, 402, 401]}, "C23_C13_C12_GPa": {"r²SCAN+rVV10": [132, 97, 129], "r²SCAN": [129, 81, 113], "PBEsol": [128, 98, 128], "LDA": [137, 117, 151], "HSE06": [128, 71, 107]}, "C44_C55_C66_GPa": {"r²SCAN+rVV10": [91, 84, 124], "r²SCAN": [90, 73, 118], "PBEsol": [85, 78, 118], "LDA": [90, 90, 128], "HSE06": [91, 68, 115]}, "Hill_bulk_and_shear_moduli_GPa": {"r²SCAN+rVV10": [206, 110], "r²SCAN": [191, 105], "PBEsol": [200, 104], "LDA": [222, 112], "HSE06": [184, 103]}, "gap_eV": {"r²SCAN+rVV10": 3.58, "r²SCAN": 3.59, "PBEsol": 3.17, "LDA": 3.18, "HSE06": 4.82}, "lattice_constants_A": {"r²SCAN+rVV10": [5.235, 4.979, 5.021], "r²SCAN": [5.257, 4.991, 5.036], "PBEsol": [5.23, 4.98, 5.019], "LDA": [5.179, 4.941, 4.975], "HSE06": [5.258, 4.992, 5.038]}, "what_explains_them_in_r²SCAN+rVV10": {"volume_per_cation_site_A3": 32.72, "density_g_per_cm3": 9.931, "by_element": {"Al": {"coordination": 5.7, "bond_A": 1.963, "bader_charge_e": 2.6, "mean_born_charge_e": 3.44, "shift_against_O_pm_per_MV_per_cm": 0.44, "shift_against_O_pm_per_percent_of_strain": -0.59}, "Hf": {"coordination": 6.7, "bond_A": 2.124, "bader_charge_e": 2.73, "mean_born_charge_e": 5.21, "shift_against_O_pm_per_MV_per_cm": 0.78, "shift_against_O_pm_per_percent_of_strain": -1.15}, "Nb": {"coordination": 6.4, "bond_A": 2.033, "bader_charge_e": 2.88, "mean_born_charge_e": 6.1, "shift_against_O_pm_per_MV_per_cm": 0.69, "shift_against_O_pm_per_percent_of_strain": -0.69}, "O": {"coordination": 3.3, "bond_A": 2.105, "bader_charge_e": -1.37, "mean_born_charge_e": -2.58}}, "largest_shear_stress_that_the_held_shape_leaves_GPa": 1.6, "anions'_mean_polar_shift_A": 0.259, "effective_polar_frequency_per_cm": 306, "ions'_part_of_the_permittivity_33": {"linear": 18.9, "between fields of ±1 MV/cm": 18.9}, "with_the_ions_clamped": {"e33_C_per_m2": 0.59, "C33_GPa": 460}, "ions'_part_of_e33_C_per_m2": {"linear": -2.16, "between strains of ±0.5%": -2.16}}}, "tetragonal (P4₂/nmc)": {"mean_static_permittivity": {"r²SCAN+rVV10": 27.0, "r²SCAN": 23.7, "PBEsol": 24.9, "LDA": 33.1, "HSE06": 22.4}, "static_permittivity's_principal_values": {"r²SCAN+rVV10": [16.5, 29.2, 35.4], "r²SCAN": [16.3, 25.8, 28.8], "PBEsol": [17.2, 27.2, 30.2], "LDA": [18.0, 35.0, 46.2], "HSE06": [16.1, 24.3, 26.8]}, "mean_optical_permittivity": {"r²SCAN+rVV10": 4.71, "r²SCAN": 4.65, "PBEsol": 5.07, "LDA": 5.18, "HSE06": 4.36}, "gap_eV": {"r²SCAN+rVV10": 3.63, "r²SCAN": 3.66, "PBEsol": 3.21, "LDA": 3.06, "HSE06": 4.88}, "lattice_constants_A": {"r²SCAN+rVV10": [5.219, 5.025, 5.057], "r²SCAN": [5.248, 5.042, 5.081], "PBEsol": [5.219, 5.031, 5.071], "LDA": [5.141, 4.982, 5.007], "HSE06": [5.245, 5.044, 5.085]}, "share_of_Hf_and_Zr_with_eight_bonds_of_those_that_vacancies_allow": {"r²SCAN+rVV10": 0.39, "r²SCAN": 0.18, "PBEsol": 0.21, "LDA": 0.5, "HSE06": 0.18}, "no_value": {"r²SCAN+rVV10": "It's unstable against some strain, so nothing that rests on its stiffness is given."}, "what_explains_them_in_r²SCAN+rVV10": {"volume_per_cation_site_A3": 33.16, "density_g_per_cm3": 9.799, "by_element": {"Al": {"coordination": 4.0, "bond_A": 1.8, "bader_charge_e": 2.59, "mean_born_charge_e": 3.25, "shift_against_O_pm_per_MV_per_cm": 1.31}, "Hf": {"coordination": 6.3, "bond_A": 2.115, "bader_charge_e": 2.73, "mean_born_charge_e": 5.17, "shift_against_O_pm_per_MV_per_cm": 1.27}, "Nb": {"coordination": 6.0, "bond_A": 2.019, "bader_charge_e": 2.88, "mean_born_charge_e": 6.05, "shift_against_O_pm_per_MV_per_cm": 1.27}, "O": {"coordination": 3.0, "bond_A": 2.085, "bader_charge_e": -1.37, "mean_born_charge_e": -2.55}}, "largest_shear_stress_that_the_held_shape_leaves_GPa": 0.4, "anions'_mean_tetragonal_shift_along_a_b_c_A": [0.35, 0.01, 0.02], "effective_polar_frequency_per_cm": 266, "ions'_part_of_the_permittivity_33": {"linear": 30.5, "between fields of ±1 MV/cm": 30.7}}}, "monoclinic (P2₁/c)": {"mean_static_permittivity": {"r²SCAN+rVV10": 18.3, "r²SCAN": 18.7, "PBEsol": 19.3, "LDA": 18.4, "HSE06": 18.2}, "static_permittivity's_principal_values": {"r²SCAN+rVV10": [15.1, 19.2, 20.7], "r²SCAN": [15.5, 19.5, 21.2], "PBEsol": [15.9, 20.1, 21.9], "LDA": [15.1, 19.2, 20.9], "HSE06": [15.2, 18.8, 20.5]}, "mean_optical_permittivity": {"r²SCAN+rVV10": 4.63, "r²SCAN": 4.6, "PBEsol": 5.02, "LDA": 5.05, "HSE06": 4.31}, "Hill_bulk_and_shear_moduli_GPa": {"r²SCAN+rVV10": [204, 97]}, "gap_eV": {"r²SCAN+rVV10": 3.44, "r²SCAN": 3.47, "PBEsol": 3.03, "LDA": 3.04, "HSE06": 4.7}, "lattice_constants_A": {"r²SCAN+rVV10": [5.272, 5.067, 5.124], "r²SCAN": [5.298, 5.086, 5.125], "PBEsol": [5.27, 5.069, 5.126], "LDA": [5.213, 5.022, 5.092], "HSE06": [5.3, 5.095, 5.121]}, "what_explains_them_in_r²SCAN+rVV10": {"angles_deg": [90.0, 90.0, 98.9], "volume_per_cation_site_A3": 33.81, "density_g_per_cm3": 9.611, "by_element": {"Al": {"coordination": 5.4, "bond_A": 1.946, "bader_charge_e": 2.6, "mean_born_charge_e": 3.49, "shift_against_O_pm_per_MV_per_cm": 0.81}, "Hf": {"coordination": 6.6, "bond_A": 2.119, "bader_charge_e": 2.72, "mean_born_charge_e": 5.14, "shift_against_O_pm_per_MV_per_cm": 0.52}, "Nb": {"coordination": 6.5, "bond_A": 2.037, "bader_charge_e": 2.89, "mean_born_charge_e": 6.2, "shift_against_O_pm_per_MV_per_cm": 0.56}, "O": {"coordination": 3.3, "bond_A": 2.104, "bader_charge_e": -1.36, "mean_born_charge_e": -2.55}}, "largest_shear_stress_that_the_held_shape_leaves_GPa": 1.0, "effective_polar_frequency_per_cm": 341, "ions'_part_of_the_permittivity_33": {"linear": 14.4, "between fields of ±1 MV/cm": 14.5}}}}, "changes": {"from": "HfO2, stress-free", "the polar phase's mean static permittivity": {"r²SCAN+rVV10": 1.3, "r²SCAN": 1.7, "PBEsol": 1.2, "LDA": 1.0, "HSE06": 2.0, "methods_agree_on_the_sign": "yes"}, "the polar phase's e33, in C/m²": {"r²SCAN+rVV10": -0.17, "r²SCAN": -0.3, "PBEsol": -0.16, "LDA": -0.11, "HSE06": -0.36, "methods_agree_on_the_sign": "yes"}, "the polar phase's d33 with its plane clamped, in pm/V": {"r²SCAN+rVV10": -0.48, "r²SCAN": -0.84, "PBEsol": -0.49, "LDA": -0.3, "HSE06": -1.09, "methods_agree_on_the_sign": "yes"}, "the tetragonal phase's mean static permittivity": {"r²SCAN+rVV10": -52.6, "r²SCAN": -98.4, "PBEsol": -60.5, "LDA": -23.1, "HSE06": -58.9, "methods_agree_on_the_sign": "yes"}, "the monoclinic phase's mean static permittivity": {"r²SCAN+rVV10": 1.0, "r²SCAN": 1.1, "PBEsol": 1.1, "LDA": 0.9, "HSE06": 1.2, "methods_agree_on_the_sign": "yes"}}, "r²SCAN+rVV10_structure_of_the_polar_phase": {"cell_A": [[10.469, 0.0, 0.0], [0.0, 9.958, 0.0], [0.0, 0.0, 10.043]], "fractional_positions": {"Al": "0.9697 0.0029 0.9841; 0.4648 0.5053 0.4868", "Hf": "0.9820 0.9881 0.5043; 0.0166 0.7639 0.7582; 0.0169 0.7635 0.2482; 0.9862 0.4892 0.9998; 0.9898 0.4926 0.4987; 0.0179 0.2551 0.7477; 0.0171 0.2507 0.2445; 0.7638 0.9899 0.7522; 0.7710 0.9922 0.2466; 0.7392 0.7605 0.0026; 0.7310 0.7519 0.5002; 0.7691 0.4933 0.2521; 0.7314 0.2560 0.0059; 0.7377 0.2592 0.5014; 0.4893 0.9924 0.9973; 0.4861 0.9901 0.5040; 0.5136 0.7499 0.7437; 0.5171 0.7576 0.2506; 0.4836 0.4897 0.0057; 0.5171 0.2626 0.7492; 0.2660 0.9897 0.7550; 0.2674 0.9895 0.2474; 0.2353 0.7590 0.0012; 0.2322 0.7588 0.5020; 0.2711 0.4913 0.7472; 0.2637 0.4917 0.2513; 0.2303 0.2496 0.9982; 0.2374 0.2575 0.4988", "Nb": "0.7694 0.4898 0.7521; 0.5159 0.2663 0.2629", "O": "0.8654 0.8586 0.8768; 0.8814 0.8512 0.6271; 0.8647 0.8539 0.3750; 0.8935 0.8641 0.1206; 0.9329 0.5875 0.8187; 0.8157 0.5845 0.5769; 0.9338 0.5920 0.3225; 0.8184 0.5893 0.0722; 0.8599 0.3573 0.8715; 0.8937 0.3580 0.6245; 0.8646 0.3568 0.3748; 0.8846 0.3535 0.1233; 0.9321 0.0902 0.8214; 0.8161 0.0901 0.5748; 0.9305 0.0917 0.3268; 0.8209 0.0891 0.0658; 0.6154 0.8831 0.8723; 0.6324 0.8881 0.6235; 0.6165 0.8985 0.3734; 0.6398 0.8944 0.1232; 0.6896 0.6498 0.8150; 0.5632 0.6442 0.5648; 0.6849 0.6609 0.3187; 0.5702 0.6580 0.0700; 0.6182 0.3978 0.8815; 0.6582 0.3810 0.6436; 0.6018 0.3960 0.3921; 0.6316 0.3933 0.1368; 0.6781 0.1533 0.8321; 0.5703 0.1577 0.5725; 0.6823 0.1697 0.3143; 0.5651 0.1618 0.0823; 0.3660 0.8542 0.8752; 0.3831 0.8539 0.6260; 0.3672 0.8603 0.3754; 0.3938 0.8566 0.1236; 0.4343 0.5888 0.8266; 0.3193 0.5908 0.5665; 0.4321 0.5909 0.3220; 0.3168 0.5870 0.0732; 0.3662 0.3525 0.8770; 0.4001 0.3687 0.6204; 0.3671 0.3591 0.3762; 0.3890 0.3484 0.1325; 0.4353 0.0895 0.8184; 0.3190 0.0903 0.5717; 0.4389 0.1038 0.3217; 0.3190 0.0852 0.0663; 0.1080 0.9013 0.8910; 0.1321 0.8954 0.6325; 0.1152 0.8969 0.3804; 0.1501 0.8775 0.1387; 0.1843 0.6622 0.8184; 0.0662 0.6613 0.5742; 0.1816 0.6574 0.3259; 0.0677 0.6545 0.0708; 0.1145 0.3932 0.8727; 0.1417 0.3929 0.6227; 0.1150 0.3910 0.3722; 0.1356 0.3871 0.1225; 0.1858 0.1614 0.8158; 0.0682 0.1587 0.5681; 0.1869 0.1598 0.3173; 0.0645 0.1424 0.0661"}}, "notes_on_the_results": {"doubts": ["In every method the tetragonal cell has distorted with the cell's own period, and only 18 to 50% of the Hf and Zr that could have eight bonds keep them. That can halve its permittivity.", "In r²SCAN+rVV10 the tetragonal cell would deform if it were wholly free, so its permittivity is only that of a held cell. The other methods weren't tested for that.", "The tetragonal phase's atoms moved further after its cell was relaxed, which leaves a stress of 0.4 GPa in LDA."]}, "run_times": ["one phase's search with PET-MAD, and its r²SCAN+rVV10 relaxations in our DFT code, 6 runs (96 atoms): 183 to 680 s each on 8 vCPUs (AMD EPYC).", "r²SCAN+rVV10 relaxations and responses to fields and strains, for 3 phases, in our DFT code (96 atoms): 3,814 s on 16 vCPUs (AMD EPYC).", "the phases relaxed again in r²SCAN, in our DFT code, with steps from PET-MAD (96 atoms): 247 s on 8 vCPUs (AMD EPYC).", "r²SCAN relaxations and responses to fields and strains, for 3 phases, in our DFT code (96 atoms): 2,102 s on 16 vCPUs (AMD EPYC).", "the phases relaxed again in PBEsol, in our DFT code, with steps from PET-MAD (96 atoms): 163 s on 8 vCPUs (AMD EPYC).", "PBEsol relaxations and responses to fields and strains, for 3 phases, in our DFT code (96 atoms): 1,715 s on 16 vCPUs (AMD EPYC).", "the phases relaxed again in LDA, in our DFT code, with steps from PET-MAD (96 atoms): 216 s on 8 vCPUs (AMD EPYC).", "LDA relaxations and responses to fields and strains, for 3 phases, in our DFT code (96 atoms): 1,359 s on 16 vCPUs (AMD EPYC).", "HSE06 relaxations and responses to fields and strains, for 3 phases, in our DFT code (96 atoms): 522 s on one H100."]}